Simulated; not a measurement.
{"molecule": "Ag(C2H4)", "what": "How (ethylene)silver ionises, takes up an electron and breaks into ions, in the gas", "formula": "C2H4Ag", "ligands": {"C2H4": "ethylene"}, "about": "Each species is calculated as one molecule in vacuum, in its lowest form found. Molecules are chosen to fill series, and some have never been made.", "series": ["The ions of M(C2H4), in the gas", "The ions of AgL (L neutral), in the gas", "Ions by the loss of C2H4 from M(C2H4), in the gas", "Ions by the loss of L from AgL (L neutral), in the gas"], "method": {"program": "PySCF 2.15.1, with density fitting. Our own code converges most of its orbitals, by direct minimisation, moves the atoms, and does some of its sums in a faster order.", "structures": "Relaxed in ωB97X-D3(BJ) and def2-TZVP (def2-SVP on C and H past 12 atoms), with core potentials beyond Kr, and with diffuse s and p functions for an anion. Differences of its forces gave the harmonic vibrations. Hirshfeld's charges and spins rest on spherical, spin-restricted Hartree–Fock atoms in their ground configurations, with fractional fillings.", "search": "A neutral's shapes, conformers and spins were searched with the learned potential OrbMol-v2, and then with DFT. Each ion was relaxed in its likely spins, first in def2-SVP, from the neutral's structure, from forms that the potential proposed and, with up to 8 atoms, from stretched and bent ones. It's the lowest form that any start reached, even if its bonds changed. Other isomers weren't searched for, and may lie lower.", "energies": "Differences of single points on those structures, with all electrons and scalar relativity (X2C), in x2c-TZVPPall with diffuse s, p and d functions (on H, x2c-TZVPall with a diffuse s). Each electronic state is the lowest found in ωB97X-D3(BJ), and the other methods start from it. Open shells are unrestricted, and so is a singlet where that was found to lower it. The main method is ωB97M-V, whose VV10 term is added after convergence, and B2GP-PLYP is a double hybrid. Each species has the spin that is lowest in ωB97M-V, unless all three other functionals put another lower. PBE0, and r²SCAN more so, tend to spread a hole or an extra electron too widely, which makes such ions too stable. An anion counts only if it holds its electron, in ωB97M-V and at its own structure, since the energy of one that doesn't depends on the basis.", "CCSD(T)": "On BHandHLYP's determinant of the same state, in x2c-QZVPPall with diffuse s to f functions (on H, x2c-TZVPPall with diffuse s and p). The empty orbitals are cut to the natural ones with fillings over about 10⁻⁴, and MP2 adds the rest. The valence is correlated, with the outer core of groups 1 to 12 and the filled d shell of groups 13 and 14. It isn't extrapolated to a complete basis.", "shared_terms": "Every method's value includes the same spin–orbit shift, from two-component X2C with Boettger's screening, in a split-valence basis, with 30% exact and 70% non-collinear Slater exchange, whose spin part is scaled where a transition metal's spin would otherwise change. In tests that scaling itself lowered a state by up to 0.14 eV (2% of an ionisation energy), and which states had it isn't recorded. The shift can also miss much of a degenerate level's lowering, which matters most in small radicals of heavy metals. Adiabatic values and thresholds are for 0 K, with the same unscaled zero-point energies. Vertical ones have none. An affinity is positive where the anion lies below the neutral.", "neutrals_whose_search_was_refined_in_PBE0-D3(BJ)_in_dft": ["C2H4"]}, "checks_against_measurements": ["On 24 measured vertical ionisation energies of transition metals' compounds (d⁰ and d¹⁰ halides and oxides, metallocenes and two carbonyls), ωB97M-V is off by a mean of 0.22 eV (2.3%), which passes the limit of 5% that was set beforehand, as do its trends. It had no case like this one, so this counts as unchecked.", "On 23 measured adiabatic ionisation energies of transition metals' compounds (small oxides, carbonyls, Cp compounds and three monofluorides), ωB97M-V is off by a mean of 0.22 eV (2.9%), which passes the limit of 5% that was set beforehand, as do its trends. It had no case like this one, so this counts as unchecked.", "On 36 measured adiabatic electron affinities of transition metals' compounds (mostly oxides and carbonyls, with only two halides), ωB97M-V is off by a mean of 0.20 eV (9.8%), which passes the limit of 12% that was set beforehand, as do its trends. It had no case like this one, so this counts as unchecked.", "On 14 measured vertical detachment energies (two thirds of them of metal halides' closed-shell anions), ωB97M-V is off by a mean of 0.13 eV (2.7%), but that is too few to judge. It gave no value for 1 more. Its mean signed error is -2.0%, and its largest is 0.22 eV. Its differences between related molecules are 17% off, and 5 of the 5 that are clearly not zero have the right sign. The other methods' mean errors are PBE0-D3(BJ) 11.1% on 14, r²SCAN-D4 15.0% on 14, B2GP-PLYP-D3(BJ) 5.4% on 14, CCSD(T) 1.2% on 14.", "On 16 measured thresholds of dissociative ionisation (of halomethanes, three hydrides and three carbonyls), ωB97M-V is off by a mean of 0.25 eV (2.1%), which passes the limit of 3% that was set beforehand, as do its trends. It had no case like this one, so this counts as unchecked.", "Vertical affinities and the other thresholds have no check of their own."], "check_of_the_search": "120 of these molecules, of up to 25 atoms, were drawn at random and calculated again from other starts, with twice the search. Of 63 main-group ones, 59 kept their ionisation energies and adiabatic affinity within 0.05 eV (about 0.5% of an ionisation energy), and in 1 a value changed by over 0.2 eV or only one search found the ion. Of 57 with a transition metal, 54 kept their ionisation energies and adiabatic affinity within 0.05 eV (about 0.5% of an ionisation energy), and in none a value changed by over 0.2 eV or only one search found the ion.", "check_in_a_second_code": "Psi4 1.11 repeated ωB97M-V's single points for 56 small molecules drawn at random, from its own first guess and with no search for the electronic state. Of 99 adiabatic ionisation energies and affinities, 88 agree within 0.02 eV (about 0.2% of an ionisation energy, or 1% of an affinity), and 9 differ by over 0.1 eV. In 8 of those Psi4's total energies are the higher, as they would be if it stopped in a higher state. The median difference is 0.3 meV. ", "ionisation": {"vertical_ionisation_energy": {"eV": {"ωB97M-V": 6.17, "PBE0-D3(BJ)": 6.42, "r²SCAN-D4": 6.59, "B2GP-PLYP-D3(BJ)": 6.4, "CCSD(T)": 6.47}, "agreement": "They agree on its sign, and span 0.42 eV (7% of ωB97M-V's).", "of_which_eV": {"spin–orbit": 0.0}}, "adiabatic_ionisation_energy": {"eV": {"ωB97M-V": 5.86, "PBE0-D3(BJ)": 6.08, "r²SCAN-D4": 6.16, "B2GP-PLYP-D3(BJ)": 6.05, "CCSD(T)": 6.07}, "agreement": "They agree on its sign, and span 0.30 eV (5% of ωB97M-V's).", "of_which_eV": {"zero-point": 0.03, "spin–orbit": 0.0}}, "the_ion's_relaxation_from_the_neutral's_structure_in_ωB97M-V_eV": -0.35, "the_orbital_that_is_emptied_in_ωB97M-V": {"percent_on": {"Ag 5s": 91, "beyond the free atoms' filled and partly filled shells": 5}, "rms_radius_Å": 2.0, "without_that_electron_it_is_a": "singlet"}}, "attachment": {"vertical_electron_affinity": {"eV": {"ωB97M-V": 0.57, "PBE0-D3(BJ)": 0.61, "r²SCAN-D4": 0.67, "B2GP-PLYP-D3(BJ)": 0.64, "CCSD(T)": 0.78}, "agreement": "They agree on its sign, and span 0.21 eV (37% of ωB97M-V's).", "of_which_eV": {"spin–orbit": 0.0}}, "adiabatic_electron_affinity": {"the_ion_is": "loosely held pieces", "eV": {"ωB97M-V": 1.11, "PBE0-D3(BJ)": 1.15, "r²SCAN-D4": 1.17, "B2GP-PLYP-D3(BJ)": 1.16, "CCSD(T)": 1.32}, "agreement": "They agree on its sign, and span 0.21 eV (19% of ωB97M-V's).", "of_which_eV": {"zero-point": 0.03, "spin–orbit": 0.0}}, "anion's_vertical_detachment_energy": {"the_ion_is": "loosely held pieces", "eV": {"ωB97M-V": 1.17, "PBE0-D3(BJ)": 1.2, "r²SCAN-D4": 1.3, "B2GP-PLYP-D3(BJ)": 1.23, "CCSD(T)": 1.37}, "agreement": "They agree on its sign, and span 0.20 eV (17% of ωB97M-V's).", "of_which_eV": {"spin–orbit": 0.0}}, "the_ion's_relaxation_from_the_neutral's_structure_in_ωB97M-V_eV": -0.51, "the_extra_electron's_orbital_in_the_relaxed_anion_in_ωB97M-V": {"percent_on": {"Ag 5s": 99}, "rms_radius_Å": 2.3, "without_that_electron_it_is_a": "doublet"}, "notes": ["Ag(C2H4)⁻ has 2 stretched or broken Ag–C bonds (4.12, 4.13 Å). Without the long bonds, its pieces are Ag (Hirshfeld charge -0.87) and C2H4 (Hirshfeld charge -0.13).", "A spectrum is unlikely to show the adiabatic value, since that form is so unlike the neutral, and a barrier may lie between them.", "In the search's def2-SVP, the lowest form with the neutral's bonds is a triplet 1.2 eV higher, which may not be a minimum."]}, "breaking": {"a_threshold_is": "The least energy that an electron has to bring, for two parts at rest in their lowest forms. An ion can appear later than that, since no barrier or rate of breaking is calculated, and attachment happens only at the molecule's resonances, which aren't calculated either. A negative threshold means that the step gives out energy. To break a bond into neutrals or an ion pair, an electron usually has to excite the molecule first, which can take several eV more than the energy given. Only the breaks that are listed were calculated, and another, such as one within a ligand or the loss of H2 or HX, may need less.", "breaks": [{"parts": [{"species": "Ag", "name": "silver atom", "spins": {"Ag": "doublet", "Ag⁺": "singlet", "Ag⁻": "singlet"}, "in_ωB97M-V_eV": {"adiabatic ionisation energy": 7.26, "adiabatic electron affinity": 1.09}}, {"species": "C2H4", "name": "ethylene", "spins": {"C2H4": "singlet", "C2H4⁺": "doublet"}, "in_ωB97M-V_eV": {"adiabatic ionisation energy": 10.23}, "notes": ["No form of C2H4⁻ was found that holds its electron and lies less than 1 eV above C2H4, in ωB97X-D3(BJ) and without zero-point energy."]}], "thresholds": [{"bond dissociation energy at 0 K": "Ag(C2H4) → Ag + C2H4", "eV": {"ωB97M-V": 0.09, "PBE0-D3(BJ)": 0.1, "r²SCAN-D4": 0.18, "B2GP-PLYP-D3(BJ)": 0.12, "CCSD(T)": 0.09}, "agreement": "They agree on its sign, and span 0.09 eV (100% of ωB97M-V's).", "of_which_eV": {"zero-point": -0.03, "spin–orbit": 0.0}}, {"dissociative ionisation": "e⁻ + Ag(C2H4) → Ag⁺ + C2H4 + 2 e⁻", "eV": {"ωB97M-V": 7.35, "PBE0-D3(BJ)": 7.73, "r²SCAN-D4": 7.97, "B2GP-PLYP-D3(BJ)": 7.67, "CCSD(T)": 7.65}, "agreement": "They agree on its sign, and span 0.62 eV (8% of ωB97M-V's).", "of_which_eV": {"zero-point": -0.03, "spin–orbit": 0.0}, "dissociation_energy_of_Ag(C2H4)⁺_into_these_in_ωB97M-V_eV": 1.49}, {"dissociative ionisation": "e⁻ + Ag(C2H4) → Ag + C2H4⁺ + 2 e⁻", "eV": {"ωB97M-V": 10.32, "PBE0-D3(BJ)": 10.31, "r²SCAN-D4": 10.35, "B2GP-PLYP-D3(BJ)": 10.4, "CCSD(T)": 10.56}, "agreement": "They agree on its sign, and span 0.25 eV (2% of ωB97M-V's).", "of_which_eV": {"zero-point": -0.09, "spin–orbit": 0.0}, "dissociation_energy_of_Ag(C2H4)⁺_into_these_in_ωB97M-V_eV": 4.46}, {"dissociative attachment": "e⁻ + Ag(C2H4) → Ag⁻ + C2H4", "eV": {"ωB97M-V": -1.0, "PBE0-D3(BJ)": -1.02, "r²SCAN-D4": -1.04, "B2GP-PLYP-D3(BJ)": -1.03, "CCSD(T)": -1.19}, "agreement": "They agree on its sign, and span 0.19 eV (19% of ωB97M-V's).", "of_which_eV": {"zero-point": -0.03, "spin–orbit": 0.0}, "dissociation_energy_of_Ag(C2H4)⁻_into_these_in_ωB97M-V_eV": 0.11}, {"ion pair": "e⁻ + Ag(C2H4) → Ag⁻ + C2H4⁺ + e⁻", "eV": {"ωB97M-V": 9.23, "PBE0-D3(BJ)": 9.19, "r²SCAN-D4": 9.13, "B2GP-PLYP-D3(BJ)": 9.25, "CCSD(T)": 9.28}, "agreement": "They agree on its sign, and span 0.15 eV (2% of ωB97M-V's).", "of_which_eV": {"zero-point": -0.09, "spin–orbit": 0.0}}]}], "notes": ["In ωB97M-V the lowest dissociative ionisation here is e⁻ + Ag(C2H4) → Ag⁺ + C2H4 + 2 e⁻, at 7.35 eV. It's the lowest in the other methods too."]}, "structures": [{"species": "Ag(C2H4)", "spin": "doublet", "⟨S²⟩_in_ωB97M-V": 0.75, "starts_relaxed": {"by the learned potential": 48, "by DFT": 5}, "in_ωB97X-D3(BJ)": {"parts": [{"part": "Ag", "count": 1, "Hirshfeld_charge_e": -0.05, "Hirshfeld_spin": 0.91}, {"part": "C2H4", "count": 1, "distances_Å": {"Ag–C": [2.836, 2.838]}, "Hirshfeld_charge_e": 0.05, "Hirshfeld_spin": 0.09}], "zero_point_energy_eV": 1.424, "harmonic_wavenumbers_cm⁻¹": "74 125 190 834 1008 1009 1074 1249 1385 1480 1700 3158 3175 3240 3263", "atoms_Å": "Ag 0.000 0.000 0.000; C 1.885 1.621 1.364; C 1.349 2.452 0.474; H 1.461 1.501 2.356; H 2.774 1.042 1.137; H 1.778 2.579 -0.514; H 0.469 3.043 0.706"}}, {"species": "Ag(C2H4)⁺", "spin": "singlet", "starts_relaxed": {"by the learned potential": 18, "by DFT": 3}, "in_ωB97X-D3(BJ)": {"parts": [{"part": "Ag", "count": 1, "Hirshfeld_charge_e": 0.72}, {"part": "C2H4", "count": 1, "distances_Å": {"Ag–C": [2.361, 2.362]}, "Hirshfeld_charge_e": 0.28}], "zero_point_energy_eV": 1.457, "harmonic_wavenumbers_cm⁻¹": "241 247 429 838 1063 1078 1087 1247 1356 1480 1636 3148 3157 3238 3258", "atoms_Å": "Ag 0.000 0.000 0.000; C -0.714 -2.108 0.789; C -0.286 -2.293 -0.486; H -1.764 -1.932 1.009; H -0.052 -2.278 1.633; H 0.730 -2.615 -0.695; H -0.982 -2.269 -1.320"}}, {"species": "Ag(C2H4)⁻", "spin": "singlet", "spins_relaxed": ["singlet", "triplet"], "starts_relaxed": {"by the learned potential": 28, "by DFT": 6}, "in_ωB97X-D3(BJ)": {"parts": [{"part": "Ag", "count": 1, "Hirshfeld_charge_e": -0.87}, {"part": "C2H4", "count": 1, "distances_Å": {"Ag–C": [4.124, 4.129]}, "Hirshfeld_charge_e": -0.13}], "zero_point_energy_eV": 1.394, "harmonic_wavenumbers_cm⁻¹": "39 44 167 823 839 974 1075 1254 1384 1462 1712 3126 3142 3215 3233", "atoms_Å": "Ag 0.000 0.000 0.000; C 0.483 3.782 1.572; C 1.113 3.087 2.506; H 0.387 4.864 1.627; H 0.042 3.273 0.718; H 1.192 2.006 2.421; H 1.564 3.565 3.373"}}], "run_times": ["search over shapes, conformers and spins, with the learned potential OrbMol-v2 (7 atoms): 20 s on 4 vCPUs (AMD EPYC).", "ωB97X-D3(BJ) relaxations of a neutral species, with its vibrations, and its single points in four functionals and with spin–orbit coupling, and its ions at that structure, its Hartree–Fock orbitals and its dipole in small fields, in PySCF, 3 runs (1 to 7 atoms): 47 to 505 s each on 4 vCPUs (AMD EPYC).", "CCSD(T) in a quadruple-zeta basis, in PySCF, 6 runs (7 atoms): 54 to 416 s each on 8 vCPUs (AMD EPYC, Intel Xeon).", "search over the ions' shapes, conformers and spins, with the learned potential OrbMol-v2, 2 runs (6 to 7 atoms): 25 to 42 s each on 4 vCPUs (AMD EPYC).", "ωB97X-D3(BJ) relaxations of a cation, with its vibrations, and its single points in four functionals and with spin–orbit coupling, in PySCF, 3 runs (1 to 7 atoms): 18 to 229 s each on 4 vCPUs (AMD EPYC).", "ωB97X-D3(BJ) relaxations of an anion, with its vibrations, and its single points in four functionals and with spin–orbit coupling, in PySCF, 2 runs (1 to 7 atoms): 31 to 378 s each on 4 vCPUs (AMD EPYC).", "CCSD(T) in a quadruple-zeta basis, in PySCF, 5 runs (1 to 6 atoms): 10 to 39 s each on 4 vCPUs (AMD EPYC).", "ωB97X-D3(BJ) relaxations of an anion, in PySCF (6 atoms): 246 s on 4 vCPUs (Intel Xeon)."]}